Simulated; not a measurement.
{"film": "Ir", "face": "Ir(111)", "precursor": "Ir(EtCp)(chd)", "co_reactants": ["H2O2"], "abbreviations": {"EtCpH": "1-ethylcyclopentadiene, C7H10", "EtCp": "ethylcyclopentadienyl, C7H9", "chd": "1,3-cyclohexadiene, C6H8", "C6H6": "benzene, C6H6"}, "about": "A calculated cycle of thermal atomic layer deposition (ALD), in growth on one face of the film itself, so it says nothing of nucleation on another material. Its values are calculated, and use a measurement only where they say so. The precursor and the process may never have been tried, and volatility wasn't calculated. * marks an adsorbed species, (g) a gas and (s) a solid. Formulas show which atoms are joined, and no multiple bonds.", "caveat": "In rev-vdW-DF2's tests of this slab with Cl, CO and an adatom, a finer k-mesh than the energies' moved an energy of adsorption by up to 0.02 eV (1.0%), a wider cell (where the site was the same) by 0.05 eV (2.3%), and more held layers by 0.06 eV (2.9%), where the percentages are of those energies' mean size.", "series": ["Thermal ALD on Ir(111) with H2O2, in which the metal's precursor changes", "Thermal ALD on Ir(111) from Ir(EtCp)(chd), in which the co-reactant changes", "Thermal ALD from Ir(EtCp)(chd) and H2O2, in which the film or its face changes"], "conditions": "Ir(EtCp)(chd) at 10 Pa for 2 s, then H2O2 at 100 Pa for 10 s, each followed by 5 s in vacuum.", "method": {"slab": "The slab was cut from the crystal at rev-vdW-DF2's lattice (a = 3.859 Å), and is 11.1 Å thick, with its lowest 67% of atoms held.", "dft": "Plane-wave PAW DFT in our DFT code. Each adsorbed fragment and each step was calculated alone on a slab about 11 to 14 Å wide. Learned potentials proposed poses and paths, and rev-vdW-DF2 gave the structures and the adsorbates' harmonic vibrations. r²SCAN+rVV10, optB88-vdW and RPBE are single points on those. optB88-vdW is close kin to rev-vdW-DF2, so their agreement shows little. RPBE has no dispersion, and can leave a molecule unbound on those structures, which acts as a false barrier to its landing, so its kinetics means little for bulky precursors.", "network": "The steps were listed by rule: the loss of each ligand, the scissions of small fragments, chosen transfers of H and of ligands, and the ways to volatile products. A step outside that list may be faster. A metal complex or silane that any of our cycles doses is taken only in the pose in which it lands, even where a step makes it on the face. Some have a form that is lower by 0.2 to about 2 eV, so such a step can be far too slow. A larger ligand breaks down only by the one or two routes that a rough search with the learned potential PET-MAD found easiest, and takes H in one order. That choice matters: for one Ru precursor, adding other cycles' carbon fragments cut the growth 7 to 600 times, and the precursor's own deposition thousands of times.", "rates": "Harmonic transition-state theory, on the adsorbates' own modes less a saddle's lowest, with those under 50 cm⁻¹ raised to that, and ideal gases with their full entropy. There's no tunnelling, and equivalent paths count once. Diffusion and a molecule's landing in its adsorbed state are assumed to have no barrier. An atom joins or leaves a solid, with no barrier, as a bare adatom. On a flat face a lone one usually lies well above the solid, so the last ligand may leave more easily at a real step or island. A metal atom can also do so with one of the face's O, as at a kink, and in a further run with one halogen. Either can give etching, which may or may not be real. Where DFT's layers of a compound film's own elements, or of Al or Zn, gather into islands, atoms also pass straight between those and the solids, which can speed etching as well as growth, though a step's values are a lone adatom's. Other atoms first have to leave theirs.", "simulation": "Our own mean-field rate equations, with 15 sites a nm² and nothing fitted to measurements, ran from the clean face for up to 100 cycles. Residues can go on building up for thousands, so even a growth that isn't marked as still changing may later fall, or stop. By-products never return, one with a metal, Si or B but no C or H leaves no faster than its vapour pressure in that functional allows (where it isn't also a reactant, and the calculated solids and 100 Pa of O2 can make it up; RPBE's is often many powers of ten above the others', and can give false etching), and the face keeps its structure. In a cycle, residues stay on top and block the face, and a solid that their chemical potentials favour is only noted. The precursor was also run by itself, on the steps that all its cycles on this face share, and once more with its metal's carbides, nitrides, oxides and phosphides free to grow and one atomic layer of the film within reach. Any carbon of its own can also become graphite, with no barrier, in a third such run, and in no other. In those three its own O, and its N except on a nitride, are crowded as its other fragments are. No other solid has a surface of its own, so the model can miss the growth of an oxide that ends a real window. The cycles ended sooner only where they repeated exactly, or were very slow to integrate. Any others are marked as still changing if their deposit varied by over 5% plus 0.005 atoms a nm² in the last 30, unless they swing. A swing's mean can depend on the time steps. Bare foreign adatoms that are under 1e-20 a site name no solid, unless the face also holds islands of them, or bare carbon chains.", "crowding": "A fragment's binding weakens as in DFT's layers of it, or of one with the same two or more atoms other than H, and steeply beyond the densest, which a small cell can make too sharp for a large ligand. Any other, and NH3, is raised by the layer's spreading pressure times its van der Waals footprint, and if it's volatile by at most its binding. Any attraction in DFT's layers is left out, unless single atoms gather into islands. A gas with a calculated vapour pressure counts as volatile above 1e-4 Pa, a sharp switch that can itself start or stop the growth. Only this cycle's own layers lend their curves, so another cycle on this face may crowd the same fragment differently. A molecule that may lie on top of the layer takes almost no room, so one that evaporates slowly can pile up past a layer. A metal complex's saddle is raised as its reactants are, and any other by the mean of its two sides. There are no hydrogen bonds between unlike species, so NH3 and H2O are hindered too much. In 5678 of our rev-vdW-DF2 calculations of a fragment or a saddle in a layer of another, made after this rule was chosen, the mean rise was 0.52 eV, and 0.80 eV by this rule, whose mean error was 0.50 eV (77% of the rises' mean size). 40% of those layers were of O, CO, Cl or F, and 75% on pure metals. A full layer can jam, since a step's products need their whole size in it, which can give a false lack of growth. Growth can be very sensitive to those sizes: making one residue 7% smaller cut one cycle's a hundredfold, and giving fragments that differ only in H their own sizes, in place of one, moved some onsets by over 200 K, in several functionals alike. The model also assumes that H crowds only H, that bare metal atoms crowd only each other, that a co-reactant's own O, N, halogen, Si, B, Al or Zn species crowd only each other (but for O beside a halide or oxide precursor), and that all the rest crowd each other. In DFT's layers those groups do crowd each other. The assumption stands in for a real layer's defects and for reactions on top of it, so the groups' amounts can add up to more than a real face holds. One further run has a single group. Where a layer was calculated in two cells, and its lone fragment binds more strongly in the wider one than in the narrower, that gain is left out, as is any smaller repulsion."}, "checks_against_measurements": ["This model missed our pass mark against published processes (70% of each outcome right, and temperatures within 50 K, better than guessing their median and 75% in order). So did an earlier version, whose cases guided its changes. It ran at its own doses, on flat faces, and is fitted to no case, but wasn't built blind to any. Growth counted, self-limited or not, at any temperature that the paper tried, unless one foreign solid stayed favoured. The figures are rev-vdW-DF2's. Its new cases are too few for a pass. Of 6 processes that grew the metal, it grew it in 3, but all of those are just old cases with one more dose. In 6 that grew an oxide or a nitride, it grew no metal, but nothing else either. For 7 precursors, its temperatures of decomposition were a mean 219 K from the published ones (42% of the absolute temperature; +162 K with its sign), or 120 K (23%; +40 K) if their carbon can become graphite, against 85 K for guessing their median. Many of the published ones are only upper bounds, and one is disputed. On the old cases, which are no test of the changes, it grew the metal in 19 of the 24 that did (RPBE in 4, and rev-vdW-DF2 in 2 if every adsorbate crowds every other), and wrongly in 3 of the 11 that didn't. It was off by 78 K (16%; +58 K) in 18 lowest reported temperatures of growth, against 47 K for guessing, and by 267 K (50%; +255 K) in 8 of decomposition, or 126 K (24%; +37 K) with graphite, against 86 K. Temperatures outside 50 to 650 °C count as those ends, and without graphite 9 of the 15 precursors didn't decompose below 650 °C. Most of the processes that grew the metal burn the ligands of Ru, Rh or Ir, and none confirms the model's growth from a chloride, or of a silicide or an aluminide.", "Against the tabulated enthalpies of 26 whole reactions of 12 precursors (halides, carbonyls and RuO₄), for each molecule of precursor, the mean absolute error was 1.57 eV (47% of the mean size) in rev-vdW-DF2, 1.59 (47%) in r²SCAN+rVV10, 1.94 (57%) in optB88-vdW and 1.76 (52%) in RPBE. Every one was too far uphill in every method, so the methods' spread doesn't show this error. VASP repeated three of them in all but RPBE, and was a further 0.05 to 0.36 eV uphill (2% to 13% of the error). In rev-vdW-DF2, 93 differences between them of over 0.3 eV (5.1 on average) were 15% off, and 95% had the right sign. So rev-vdW-DF2 missed our pass mark (0.5 eV and 15%). For 3 that burn two precursors' ligands, the mean absolute error was 5.53 eV (8.9% of the mean size) in rev-vdW-DF2, 4.46 (7.1%) in r²SCAN+rVV10, 5.67 (9.1%) in optB88-vdW and 4.88 (7.8%) in RPBE. So rev-vdW-DF2 missed our pass mark (the same).", "Against 15 barriers of small molecules on Ru, Rh, Ir and NiAl, derived from measurements (three are those of functionals that match molecular beams, one of them RPBE), the mean absolute error was 0.41 eV (46% of the mean size) in rev-vdW-DF2, 0.50 (55%) in r²SCAN+rVV10, 0.35 (39%) in optB88-vdW and 0.16 (18%) in RPBE. On average rev-vdW-DF2 put the 7 from the gas 0.56 eV (77%) too low, the 5 splittings on the surface 0.29 eV (31%) too low and the 3 recombinations 0.28 eV (22%) too high. In rev-vdW-DF2, 29 differences between them of over 0.2 eV (0.87 on average) were 58% off, and 86% had the right sign. So rev-vdW-DF2 missed our pass mark (0.2 eV and 25%, with differences under 50% off and 85% right in sign). RPBE met it. Trends between faces are barely tested. No measured case had a halogen, a precursor or a large ligand, or was on Mo or a silicide.", "Against 9 binding energies of H, O and small molecules on Ru, Rh and Ir, derived from measurements, the mean absolute error was 0.33 eV (29% of the mean size) in rev-vdW-DF2, 0.49 (43%) in r²SCAN+rVV10, 0.33 (29%) in optB88-vdW and 0.29 (25%) in RPBE. In rev-vdW-DF2, all of them were too strong. RPBE's error is mostly that of NH₃ and two alkanes, which it binds too weakly or not at all. In rev-vdW-DF2, 7 differences between them of over 0.2 eV (0.61 on average) were 25% off, and 100% had the right sign. So rev-vdW-DF2 missed our pass mark (0.2 eV and 25%, with differences under 50% off and 85% right in sign). Trends between faces are barely tested. No measured case had a halogen, a precursor or a large ligand, or was on Mo or a compound."], "this_network": {"fragments": 118, "steps": {"with a saddle": 202, "with no saddle on their lowest proposed path": 2, "with an estimated top": 6, "left out for want of a value": 2}, "layers": 12, "left_out": ["CH3CH* + O* → CH3C* + OH*", "OOH* → O2* + H*"]}, "how_steps_are_given": "Each functional's list is the reaction energy and the barrier (electronic, in eV), and log10 of the rate constant per second at 200, 300 and 400 °C. All are for the bare face, and count from reactants that lie apart, so crowding changes them. A rate is the constant times each reactant's coverage, and a landing's is for one site at its dose's pressure. The bonds and the prefactor are rev-vdW-DF2's, and the prefactor goes with the electronic barrier at 300 °C. The lists of fastest steps rank only scissions, chosen transfers and desorption, and not additions or most other reverse steps, which may be faster.", "cycle": {"simulation": "rev-vdW-DF2's at 325 °C", "outcome": "self-limited growth", "its last cycle's balance for each Ir atom, to two figures, without traces but with side reactions, which an endless supply of gas can make huge": "1.1 Ir(EtCp)(chd)(g) + 50 H2O2(g) → Ir(s) + 0.089 IrO3(g) + 0.18 C6H6(g) + 13 CO2(g) + 2.5 H2(g) + 8.4 O2(g) + 56 H2O(g)", "route": "One closed route along that cycle's net flows, for one unit of Ir. Others run beside it, so its net reaction needn't be the balance.", "net": {"reaction": "Ir(EtCp)(chd)(g) + 69/2 H2O2(g) → Ir(s) + 13 CO2(g) + 43 H2O(g)", "electronic energy, and free energy at 200, 300 and 400 °C with each gas at 1 bar, in eV": {"rev-vdW-DF2": [-107.11, -121.17, -123.94, -126.64], "r²SCAN+rVV10": [-110.92, -124.98, -127.76, -130.46], "optB88-vdW": [-107.0, -121.06, -123.83, -126.54], "RPBE": [-110.09, -124.15, -126.93, -129.63]}, "agreement": "The functionals agree on the sign at 300 °C, where they differ by up to 3.93 eV, or 3% of its mean size.", "by_other_methods": {"about": "Enthalpy at 298 K, partly from measurement. The gases and the solid's free atoms are in each method, in Gaussians, with rev-vdW-DF2's vibrations. The atoms condense by their elements' measured enthalpies of sublimation (CRC Handbook, 2000), and a compound forms from its elements in rev-vdW-DF2. It has no spin–orbit coupling, whose lowering of a heavy atom would put deposition further downhill. No rate or simulation uses it. Against the tabulated enthalpies of 12 reductions of gaseous halides and oxides by H₂, the mean absolute error was 0.46 eV (20% of the mean size) in ωB97M-V, 0.55 (23%) in ωB97M(2) and 0.35 (15%) in CCSD(T). So ωB97M-V missed our pass mark (0.5 eV and 15%). On the 26 reactions by which the slabs' methods were checked, the mean absolute error was 0.72 eV (21% of the mean size) in ωB97M-V, 0.85 (25%) in ωB97M(2) and 0.32 (9.4%) in CCSD(T). On the 3 that burn ligands, the mean absolute error was 1.68 eV (2.7% of the mean size) in ωB97M-V, 1.68 (2.7%) in ωB97M(2) and 0.32 (2.1%) in CCSD(T) (on the 1 that gave a value). No scored case had Rh or Ir.", "enthalpy_at_25_°C_eV": {"CCSD(T)": -114.45, "ωB97M-V": -112.66, "ωB97M(2)": -113.71}}}, "doses": [{"dose": "Ir(EtCp)(chd)", "sum": "Ir(EtCp)(chd)(g) + 11/2 O* → Ir(s) + CCHCHC(C)CHC* + CCHCHCHC* + 11/2 H2O(g) + C*", "steps": [{"step": "Ir(EtCp)(chd)(g) → Ir(EtCp)(chd)*", "rev-vdW-DF2": [-1.29, 0.0, 3.6, 3.6, 3.5], "r²SCAN+rVV10": [-1.71, 0.0, 3.6, 3.6, 3.5], "optB88-vdW": [-1.39, 0.0, 3.6, 3.6, 3.5], "RPBE": [0.55, 0.55, -7.9, -6.9, -6.1]}, {"step": "Ir(EtCp)(chd)* → Ir(chd)* + (EtCp)*", "note": "Its top is the highest of several saddles.", "rev-vdW-DF2": [-2.9, 0.42, 9.3, 9.9, 10.4], "r²SCAN+rVV10": [-3.12, 0.38, 9.8, 10.3, 10.7], "optB88-vdW": [-2.75, 0.55, 8.0, 8.8, 9.4], "RPBE": [-2.21, 1.06, 2.5, 4.3, 5.6], "bonds_at_the_saddle": "Ir–C 2.13 Å", "log10_prefactor": 13.6}, {"step": "Ir(chd)* → Ir(cyclo[CH2CHCHCHCHCH])* + H*", "rev-vdW-DF2": [-0.08, 0.57, 8.1, 8.8, 9.4], "r²SCAN+rVV10": [-0.14, 0.59, 7.8, 8.7, 9.2], "optB88-vdW": [-0.04, 0.58, 8.0, 8.8, 9.3], "RPBE": [0.04, 0.87, 4.9, 6.2, 7.2], "bonds_at_the_saddle": "C–H 1.53 Å", "log10_prefactor": 13.9}, {"step": "(EtCp)* → cyclo[C(CHCH3)CHCHCHCH]* + H*", "rev-vdW-DF2": [-0.56, 0.42, 9.7, 10.3, 10.8], "r²SCAN+rVV10": [-0.69, 0.35, 10.5, 10.9, 11.3], "optB88-vdW": [-0.5, 0.51, 8.7, 9.5, 10.0], "RPBE": [-0.36, 0.56, 8.2, 9.0, 9.7], "bonds_at_the_saddle": "C–H 1.39 Å", "log10_prefactor": 14.0}, {"step": "Ir(cyclo[CH2CHCHCHCHCH])* → Ir* + cyclo[CH2CHCHCHCHCH]*", "rev-vdW-DF2": [0.1, 0.68, 4.5, 5.6, 6.4], "r²SCAN+rVV10": [0.0, 0.62, 5.2, 6.2, 6.9], "optB88-vdW": [0.19, 0.78, 3.5, 4.8, 5.7], "RPBE": [0.91, 1.55, -4.7, -2.0, -0.1], "bonds_at_the_saddle": "Ir–C 2.31 Å", "log10_prefactor": 11.6}, {"step": "cyclo[C(CHCH3)CHCHCHCH]* → cyclo[C(CHCH2)CHCHCHCH]* + H*", "rev-vdW-DF2": [-0.11, 0.69, 6.5, 7.6, 8.4], "r²SCAN+rVV10": [-0.17, 0.67, 6.8, 7.9, 8.6], "optB88-vdW": [-0.03, 0.81, 5.4, 6.7, 7.6], "RPBE": [0.09, 0.87, 4.6, 6.1, 7.1], "bonds_at_the_saddle": "C–H 1.48 Å", "log10_prefactor": 13.7}, {"step": "cyclo[C(CHCH2)CHCHCHCH]* → cyclo[C(CHCH)CHCHCHCH]* + H*", "rev-vdW-DF2": [0.07, 0.71, 6.8, 8.0, 8.8], "r²SCAN+rVV10": [-0.05, 0.63, 7.7, 8.7, 9.4], "optB88-vdW": [0.15, 0.82, 5.6, 7.0, 7.9], "RPBE": [0.12, 0.77, 6.1, 7.4, 8.3], "bonds_at_the_saddle": "C–H 1.47 Å", "log10_prefactor": 14.2}, {"step": "cyclo[C(CHCH)CHCHCHCH]* → cyclo[C(CHC)CHCHCHCH]* + H*", "rev-vdW-DF2": [0.06, 0.56, 8.6, 9.4, 10.0], "r²SCAN+rVV10": [0.03, 0.53, 8.9, 9.7, 10.3], "optB88-vdW": [0.1, 0.62, 8.0, 8.9, 9.6], "RPBE": [0.09, 0.58, 8.3, 9.2, 9.8], "bonds_at_the_saddle": "C–H 1.54 Å", "log10_prefactor": 14.3}, {"step": "cyclo[C(CHC)CHCHCHCH]* → cyclo[C(CHC)CCHCHCH]* + H*", "rev-vdW-DF2": [0.53, 1.11, 2.8, 4.6, 5.9], "r²SCAN+rVV10": [0.48, 1.11, 2.7, 4.6, 5.9], "optB88-vdW": [0.61, 1.22, 1.5, 3.6, 5.0], "RPBE": [0.58, 1.19, 1.9, 3.9, 5.3], "bonds_at_the_saddle": "C–H 1.56 Å", "log10_prefactor": 14.3}, {"step": "cyclo[CH2CHCHCHCHCH]* → C6H6* + H*", "rev-vdW-DF2": [-0.47, 0.44, 9.3, 9.9, 10.4], "r²SCAN+rVV10": [-0.54, 0.41, 9.6, 10.2, 10.6], "optB88-vdW": [-0.41, 0.54, 8.2, 9.0, 9.6], "RPBE": [-0.35, 0.55, 8.1, 9.0, 9.6], "bonds_at_the_saddle": "C–H 1.50 Å", "log10_prefactor": 13.8}, {"step": "cyclo[C(CHC)CCHCHCH]* → cyclo[C(CHC)CCCHCH]* + H*", "rev-vdW-DF2": [0.47, 1.09, 3.6, 5.5, 6.9], "r²SCAN+rVV10": [0.55, 1.16, 3.0, 5.0, 6.4], "optB88-vdW": [0.32, 1.01, 4.5, 6.3, 7.5], "RPBE": [0.08, 0.84, 6.3, 7.8, 8.8], "bonds_at_the_saddle": "C–H 1.49 Å", "log10_prefactor": 15.2}, {"step": "C6H6* → cyclo[CCHCHCHCHCH]* + H*", "rev-vdW-DF2": [0.56, 1.2, 2.2, 4.2, 5.7], "r²SCAN+rVV10": [0.47, 1.16, 2.6, 4.5, 5.9], "optB88-vdW": [0.62, 1.29, 1.2, 3.4, 4.9], "RPBE": [0.6, 1.26, 1.6, 3.7, 5.2], "bonds_at_the_saddle": "C–H 1.58 Å", "log10_prefactor": 14.7}, {"step": "cyclo[C(CHC)CCCHCH]* → CCHCHC(C)CHC*", "note": "Its top is the highest of several saddles.", "rev-vdW-DF2": [-0.96, 0.18, 11.5, 11.8, 12.0], "r²SCAN+rVV10": [-1.16, 0.16, 11.7, 11.9, 12.1], "optB88-vdW": [-0.8, 0.26, 10.6, 11.0, 11.3], "RPBE": [-0.69, 0.26, 10.6, 11.0, 11.3], "bonds_at_the_saddle": "C–C 1.81 Å", "log10_prefactor": 13.3}, {"step": "cyclo[CCHCHCHCHCH]* → cyclo[CCCHCHCHCH]* + H*", "rev-vdW-DF2": [0.26, 1.01, 3.8, 5.6, 6.9], "r²SCAN+rVV10": [0.37, 1.17, 2.1, 4.2, 5.7], "optB88-vdW": [0.09, 0.84, 5.6, 7.1, 8.1], "RPBE": [-0.25, 0.51, 9.1, 10.0, 10.7], "bonds_at_the_saddle": "C–H 1.23 Å", "log10_prefactor": 14.5}, {"step": "cyclo[CCCHCHCHCH]* → CCHCHCHCHC*", "rev-vdW-DF2": [-0.6, 1.0, 3.3, 5.1, 6.3], "r²SCAN+rVV10": [-0.85, 1.04, 2.9, 4.7, 6.0], "optB88-vdW": [-0.36, 1.08, 2.5, 4.4, 5.7], "RPBE": [-0.09, 1.03, 3.0, 4.8, 6.1], "bonds_at_the_saddle": "C–C 1.85 Å", "log10_prefactor": 13.9}, {"step": "CCHCHCHCHC* → CCHCHCHCC* + H*", "rev-vdW-DF2": [0.47, 1.58, -1.3, 1.4, 3.4], "r²SCAN+rVV10": [0.55, 1.74, -3.0, 0.0, 2.2], "optB88-vdW": [0.34, 1.5, -0.5, 2.1, 4.0], "RPBE": [0.12, 1.29, 1.7, 4.0, 5.5], "bonds_at_the_saddle": "C–H 1.41 Å", "log10_prefactor": 15.3}, {"step": "CCHCHCHCC* → CCHCHCHC* + C*", "rev-vdW-DF2": [-0.56, 0.9, 4.0, 5.6, 6.7], "r²SCAN+rVV10": [-0.75, 0.92, 3.8, 5.4, 6.6], "optB88-vdW": [-0.4, 1.0, 3.0, 4.8, 6.0], "RPBE": [-0.23, 1.04, 2.5, 4.4, 5.7], "bonds_at_the_saddle": "C–C 1.92 Å", "log10_prefactor": 13.5}, {"step": "Ir* → Ir(s)", "reaction_energy_eV": {"rev-vdW-DF2": -1.83, "r²SCAN+rVV10": -1.93, "optB88-vdW": -1.73, "RPBE": -1.72}}, {"step": "H* + O* → OH*", "times": "11", "rev-vdW-DF2": [0.26, 1.18, 1.0, 3.1, 4.6], "r²SCAN+rVV10": [0.29, 1.33, -0.6, 1.8, 3.5], "optB88-vdW": [0.25, 1.21, 0.7, 2.9, 4.4], "RPBE": [0.2, 1.17, 1.1, 3.2, 4.7], "bonds_at_the_saddle": "O–H 1.43 Å", "log10_prefactor": 13.5}, {"step": "2 OH* → H2O* + O*", "times": "11/2", "rev-vdW-DF2": [-0.49, 0.0, 13.0, 13.1, 13.1], "r²SCAN+rVV10": [-0.47, 0.0, 13.0, 13.1, 13.1], "optB88-vdW": [-0.48, 0.0, 13.0, 13.1, 13.1], "RPBE": [-0.58, 0.0, 13.0, 13.1, 13.1], "bonds_at_the_saddle": "O–H 1.23 Å, H–O 1.20 Å", "log10_prefactor": 13.1}, {"step": "H2O* → H2O(g)", "times": "11/2", "rev-vdW-DF2": [0.53, 0.53, 10.0, 10.8, 11.3], "r²SCAN+rVV10": [0.7, 0.7, 8.2, 9.3, 10.1], "optB88-vdW": [0.52, 0.52, 10.1, 10.9, 11.4], "RPBE": [0.08, 0.08, 13.0, 13.1, 13.1], "log10_prefactor": 15.5}]}, {"dose": "H2O2", "sum": "CCHCHC(C)CHC* + CCHCHCHC* + 69/2 H2O2(g) + C* → 13 CO2(g) + 75/2 H2O(g) + 11/2 O*", "steps": [{"step": "CCHCHC(C)CHC* → CCHCHCCHC* + C*", "rev-vdW-DF2": [0.07, 1.46, -2.2, 0.4, 2.3], "r²SCAN+rVV10": [-0.01, 1.42, -1.8, 0.8, 2.6], "optB88-vdW": [0.04, 1.51, -2.7, 0.1, 2.0], "RPBE": [0.05, 1.61, -3.8, -0.9, 1.2], "bonds_at_the_saddle": "C–C 2.71 Å", "log10_prefactor": 13.3}, {"step": "CCHCHCCHC* → CHCCHCHC* + C*", "rev-vdW-DF2": [0.17, 1.29, -0.2, 2.1, 3.8], "r²SCAN+rVV10": [0.1, 1.31, -0.5, 1.9, 3.6], "optB88-vdW": [0.2, 1.27, -0.1, 2.2, 3.9], "RPBE": [0.21, 1.31, -0.4, 1.9, 3.6], "bonds_at_the_saddle": "C–C 2.23 Å", "log10_prefactor": 13.4}, {"step": "CHCCHCHC* → CCHCHC* + CH*", "note": "Its lowest proposed path had no saddle. Any further barrier is the height of a pose on that path over the lowest one.", "rev-vdW-DF2": [-0.46, 3.3, 4.9, 6.1], "r²SCAN+rVV10": [-0.66, 0.95, 3.2, 4.9, 6.1], "optB88-vdW": [-0.28, 0.99, 2.8, 4.5, 5.8], "RPBE": [-0.27, 0.98, 2.9, 4.6, 5.8], "log10_prefactor": 13.2}, {"step": "CCHCHC* → CHCHC* + C*", "rev-vdW-DF2": [0.53, 1.65, -3.9, -0.9, 1.2], "r²SCAN+rVV10": [0.42, 1.69, -4.3, -1.3, 0.9], "optB88-vdW": [0.54, 1.65, -4.0, -0.9, 1.2], "RPBE": [0.57, 1.69, -4.3, -1.2, 0.9], "bonds_at_the_saddle": "C–C 2.13 Å", "log10_prefactor": 13.6}, {"step": "H2O2(g) → H2O2*", "times": "69/2", "rev-vdW-DF2": [-0.66, 0.0, 5.1, 5.1, 5.1], "r²SCAN+rVV10": [-0.84, 0.0, 5.1, 5.1, 5.1], "optB88-vdW": [-0.66, 0.0, 5.1, 5.1, 5.1], "RPBE": [-0.08, 0.0, 2.8, 2.9, 2.9]}, {"step": "H2O2* → 2 OH*", "times": "69/2", "rev-vdW-DF2": [-2.38, 0.07, 12.1, 12.3, 12.4], "r²SCAN+rVV10": [-2.59, 0.11, 11.8, 12.0, 12.1], "optB88-vdW": [-2.38, 0.07, 12.2, 12.3, 12.4], "RPBE": [-2.07, 0.14, 11.4, 11.7, 11.8], "bonds_at_the_saddle": "O–O 1.58 Å", "log10_prefactor": 12.9}, {"step": "CH* → C* + H*", "times": "4", "rev-vdW-DF2": [0.47, 1.1, 2.6, 4.5, 5.8], "r²SCAN+rVV10": [0.37, 1.05, 3.2, 4.9, 6.2], "optB88-vdW": [0.5, 1.17, 1.9, 3.9, 5.3], "RPBE": [0.54, 1.17, 1.9, 3.9, 5.3], "bonds_at_the_saddle": "C–H 1.53 Å", "log10_prefactor": 14.2}, {"step": "2 OH* → H2O* + O*", "times": "75/2", "values": "as above"}, {"step": "CCHCHCHC* + O* → CCHCH(O)CHC*", "rev-vdW-DF2": [0.71, 1.25, -1.2, 1.1, 2.8], "r²SCAN+rVV10": [0.72, 1.4, -2.8, -0.2, 1.6], "optB88-vdW": [0.77, 1.26, -1.2, 1.1, 2.7], "RPBE": [0.76, 1.26, -1.3, 1.0, 2.7], "bonds_at_the_saddle": "C–O 2.01 Å", "log10_prefactor": 12.1}, {"step": "CCHCH(O)CHC* → CCHCHO* + CHC*", "rev-vdW-DF2": [0.11, 0.87, 5.2, 6.7, 7.8], "r²SCAN+rVV10": [0.01, 0.9, 4.9, 6.5, 7.6], "optB88-vdW": [0.09, 0.84, 5.5, 7.0, 8.0], "RPBE": [-0.01, 0.87, 5.2, 6.8, 7.9], "bonds_at_the_saddle": "C–C 2.26 Å", "log10_prefactor": 14.4}, {"step": "CHCHC* + O* → CCHCHO*", "rev-vdW-DF2": [-0.27, 1.24, 0.0, 2.3, 3.9], "r²SCAN+rVV10": [-0.21, 1.4, -1.7, 0.9, 2.7], "optB88-vdW": [-0.34, 1.2, 0.5, 2.7, 4.2], "RPBE": [-0.44, 1.25, 0.0, 2.3, 3.9], "bonds_at_the_saddle": "C–O 2.19 Å", "log10_prefactor": 13.2}, {"step": "CCHCHO* → CCHCO* + H*", "times": "2", "rev-vdW-DF2": [-0.08, 0.65, 7.9, 8.9, 9.6], "r²SCAN+rVV10": [-0.07, 0.68, 7.5, 8.5, 9.3], "optB88-vdW": [-0.04, 0.71, 7.1, 8.3, 9.1], "RPBE": [-0.16, 0.56, 8.8, 9.6, 10.2], "bonds_at_the_saddle": "C–H 1.46 Å", "log10_prefactor": 14.5}, {"step": "CCHCO* → CHC* + CO*", "times": "2", "rev-vdW-DF2": [-0.43, 0.69, 6.9, 8.1, 8.9], "r²SCAN+rVV10": [-0.61, 0.68, 7.0, 8.2, 9.0], "optB88-vdW": [-0.43, 0.67, 7.1, 8.3, 9.1], "RPBE": [-0.52, 0.69, 6.9, 8.2, 9.0], "bonds_at_the_saddle": "C–C 2.06 Å", "log10_prefactor": 14.2}, {"step": "CHC* + O* → CHCO*", "times": "3", "rev-vdW-DF2": [-0.66, 1.32, -1.1, 1.3, 3.0], "r²SCAN+rVV10": [-0.48, 1.48, -2.9, -0.1, 1.8], "optB88-vdW": [-0.74, 1.29, -0.9, 1.5, 3.2], "RPBE": [-0.95, 1.3, -1.0, 1.5, 3.1], "bonds_at_the_saddle": "C–O 2.00 Å", "log10_prefactor": 12.9}, {"step": "CHCO* → CO* + CH*", "times": "3", "rev-vdW-DF2": [-1.31, 0.41, 9.4, 10.1, 10.6], "r²SCAN+rVV10": [-1.49, 0.37, 9.9, 10.5, 10.9], "optB88-vdW": [-1.3, 0.44, 9.2, 9.9, 10.4], "RPBE": [-1.37, 0.39, 9.6, 10.3, 10.8], "bonds_at_the_saddle": "C–C 1.66 Å", "log10_prefactor": 13.7}, {"step": "H2O* → H2O(g)", "times": "75/2", "values": "as above"}, {"step": "C* + O* → CO*", "times": "8", "rev-vdW-DF2": [-1.25, 1.87, -6.5, -3.0, -0.6], "r²SCAN+rVV10": [-1.18, 2.06, -8.5, -4.7, -2.0], "optB88-vdW": [-1.36, 1.87, -6.5, -3.0, -0.6], "RPBE": [-1.66, 1.83, -6.0, -2.6, -0.3], "bonds_at_the_saddle": "C–O 1.82 Å", "log10_prefactor": 13.4}, {"step": "CO* + O* → CO2*", "times": "13", "rev-vdW-DF2": [0.8, 1.28, -0.9, 1.5, 3.2], "r²SCAN+rVV10": [0.99, 1.42, -2.3, 0.4, 2.2], "optB88-vdW": [0.75, 1.3, -1.0, 1.4, 3.0], "RPBE": [0.36, 1.35, -1.5, 1.0, 2.7], "bonds_at_the_saddle": "O–C 1.76 Å", "log10_prefactor": 12.8}, {"step": "CO2* → CO2(g)", "times": "13", "rev-vdW-DF2": [0.17, 0.17, 12.3, 12.5, 12.6], "r²SCAN+rVV10": [0.26, 0.26, 11.4, 11.7, 11.9], "optB88-vdW": [0.22, 0.22, 11.8, 12.0, 12.2], "RPBE": [-0.1, 0.0, 13.0, 13.1, 13.1], "log10_prefactor": 14.0}, {"step": "H* + O* → OH*", "times": "6", "values": "as above"}]}]}, "competing_reactions": {"fastest_steps_of_each_reactant_and_ligand": {"Ir(EtCp)(chd)*": [{"step": "Ir(EtCp)(chd)* → Ir(chd)* + (EtCp)*", "values": "as above"}, {"step": "Ir(EtCp)(chd)* → Ir(cyclo[CH2CHCHCHCHCH])(EtCp)* + H*", "rev-vdW-DF2": [-2.67, 0.52, 8.6, 9.6, 10.2], "r²SCAN+rVV10": [-2.94, 0.67, 7.0, 8.2, 9.1], "optB88-vdW": [-2.51, 0.51, 8.7, 9.6, 10.2], "RPBE": [-1.53, 0.06, 13.0, 13.1, 13.1], "bonds_at_the_saddle": "C–H 1.61 Å", "log10_prefactor": 14.1}, {"step": "Ir(EtCp)(chd)* → Ir(cyclo[C(CHCH3)CHCHCHCH])(chd)* + H*", "rev-vdW-DF2": [-2.99, 0.61, 8.1, 9.1, 9.9], "r²SCAN+rVV10": [-3.33, 0.62, 7.9, 9.0, 9.8], "optB88-vdW": [-2.77, 0.73, 6.8, 8.0, 9.0], "RPBE": [-1.42, 0.77, 6.4, 7.7, 8.7], "bonds_at_the_saddle": "C–H 1.44 Å", "log10_prefactor": 14.5}, {"step": "Ir(EtCp)(chd)* → Ir(EtCp)(chd)(g)", "rev-vdW-DF2": [1.29, 1.29, 5.0, 7.3, 9.0], "r²SCAN+rVV10": [1.71, 1.71, 0.5, 3.6, 5.8], "optB88-vdW": [1.39, 1.39, 3.9, 6.4, 8.2], "RPBE": [-0.55, 0.0, 13.0, 13.1, 13.1], "log10_prefactor": 18.7}], "H2O2*": [{"step": "H2O2* → 2 OH*", "values": "as above"}, {"step": "H2O2* → H2O2(g)", "rev-vdW-DF2": [0.66, 0.66, 9.1, 10.2, 10.9], "r²SCAN+rVV10": [0.84, 0.84, 7.1, 8.6, 9.5], "optB88-vdW": [0.66, 0.66, 9.0, 10.1, 10.9], "RPBE": [0.08, 0.08, 13.0, 13.1, 13.1], "log10_prefactor": 16.0}, {"step": "H2O2* → OOH* + H*", "note": "In DFT further bonds parted beyond its top.", "rev-vdW-DF2": [-0.04, 0.55, 8.3, 9.1, 9.6], "r²SCAN+rVV10": [-0.06, 0.63, 7.6, 8.4, 9.0], "optB88-vdW": [-0.07, 0.58, 8.1, 8.8, 9.4], "RPBE": [0.01, 0.63, 7.5, 8.4, 9.0], "bonds_at_the_saddle": "O–H 1.40 Å", "log10_prefactor": 13.9}], "(EtCp)*": [{"step": "(EtCp)* → cyclo[C(CHCH3)CHCHCHCH]* + H*", "values": "as above"}, {"step": "(EtCp)* + O* → cyclo[C(CHCH3)CHCHCHCH]* + OH*", "rev-vdW-DF2": [-0.3, 1.06, 3.0, 4.8, 6.0], "r²SCAN+rVV10": [-0.4, 1.13, 2.3, 4.2, 5.5], "optB88-vdW": [-0.25, 1.07, 3.0, 4.7, 6.0], "RPBE": [-0.16, 1.02, 3.4, 5.1, 6.3], "bonds_at_the_saddle": "C–H 1.43 Å, H–O 1.15 Å", "log10_prefactor": 14.1}], "chd*": [{"step": "chd* → cyclo[CH2CHCHCHCHCH]* + H*", "rev-vdW-DF2": [-0.48, 0.44, 9.2, 9.8, 10.3], "r²SCAN+rVV10": [-0.6, 0.4, 9.6, 10.2, 10.6], "optB88-vdW": [-0.42, 0.53, 8.2, 9.0, 9.6], "RPBE": [-0.35, 0.56, 7.9, 8.8, 9.4], "bonds_at_the_saddle": "C–H 1.48 Å", "log10_prefactor": 13.7}, {"step": "chd* → chd(g)", "rev-vdW-DF2": [2.53, 2.53, -7.9, -3.2, 0.0], "r²SCAN+rVV10": [2.96, 2.96, -12.5, -7.0, -3.3], "optB88-vdW": [2.38, 2.38, -6.3, -1.9, 1.1], "RPBE": [0.81, 0.81, 10.5, 11.9, 12.9], "log10_prefactor": 19.0}]}, "the_precursor_alone": {"about": "One dose and purge of the precursor on the clean face at 400 °C, in rev-vdW-DF2's simulation.", "gases_given_off_less_taken_up_per_nm2": {"H2(g)": 7.2, "Ir(EtCp)(chd)(g)": -1.4, "C6H6(g)": 0.3}, "left_on_each_nm2": {"CCHCHC(C)CHC*": 1.3, "CCHCHCHC*": 1.1, "CCHCHC*": 0.45, "C*": 0.38}, "one_of_its_routes": "Ir(EtCp)(chd)(g) → Ir(s) + C6H6(g) + CCHCHC(C)CHC* + 4 H2(g)", "steps": [{"step": "Ir(EtCp)(chd)(g) → Ir(EtCp)(chd)*", "values": "as above"}, {"step": "Ir(EtCp)(chd)* → Ir(chd)* + (EtCp)*", "values": "as above"}, {"step": "Ir(chd)* → Ir(cyclo[CH2CHCHCHCHCH])* + H*", "values": "as above"}, {"step": "(EtCp)* → cyclo[C(CHCH3)CHCHCHCH]* + H*", "values": "as above"}, {"step": "Ir(cyclo[CH2CHCHCHCHCH])* → Ir* + cyclo[CH2CHCHCHCHCH]*", "values": "as above"}, {"step": "cyclo[C(CHCH3)CHCHCHCH]* → cyclo[C(CHCH2)CHCHCHCH]* + H*", "values": "as above"}, {"step": "cyclo[C(CHCH2)CHCHCHCH]* → cyclo[C(CHCH)CHCHCHCH]* + H*", "values": "as above"}, {"step": "cyclo[C(CHCH)CHCHCHCH]* → cyclo[C(CHC)CHCHCHCH]* + H*", "values": "as above"}, {"step": "cyclo[C(CHC)CHCHCHCH]* → cyclo[C(CHC)CCHCHCH]* + H*", "values": "as above"}, {"step": "cyclo[CH2CHCHCHCHCH]* → C6H6* + H*", "values": "as above"}, {"step": "cyclo[C(CHC)CCHCHCH]* → cyclo[C(CHC)CCCHCH]* + H*", "values": "as above"}, {"step": "cyclo[C(CHC)CCCHCH]* → CCHCHC(C)CHC*", "values": "as above"}, {"step": "C6H6* → C6H6(g)", "rev-vdW-DF2": [2.29, 2.29, -6.0, -1.8, 1.1], "r²SCAN+rVV10": [2.73, 2.73, -10.8, -5.8, -2.3], "optB88-vdW": [2.04, 2.04, -3.4, 0.3, 2.9], "RPBE": [0.5, 0.5, 13.0, 13.1, 13.1], "log10_prefactor": 18.3}, {"step": "2 H* → H2*", "times": "4", "rev-vdW-DF2": [0.96, 1.01, 4.0, 6.0, 7.3], "r²SCAN+rVV10": [1.18, 1.19, 2.2, 4.4, 6.0], "optB88-vdW": [0.88, 0.95, 4.7, 6.5, 7.8], "RPBE": [0.77, 0.93, 4.9, 6.7, 7.9], "bonds_at_the_saddle": "H–H 0.76 Å", "log10_prefactor": 14.9}, {"step": "H2* → H2(g)", "times": "4", "rev-vdW-DF2": [0.05, 0.05, 11.1, 11.0, 11.0], "r²SCAN+rVV10": [0.06, 0.06, 11.0, 10.9, 10.9], "optB88-vdW": [0.06, 0.06, 11.0, 10.9, 10.9], "RPBE": [-0.02, 0.0, 11.8, 11.6, 11.5], "log10_prefactor": 11.4}, {"step": "Ir* → Ir(s)", "values": "as above"}]}, "by_thermodynamics": {"about": "Each reactant's most favourable overall reaction by itself or with the film, whatever its rate, among the calculated solids and this network's gases, by rev-vdW-DF2's free energy at 300 °C.", "Ir(EtCp)(chd)": {"reaction": "Ir(EtCp)(chd)(g) → Ir(s) + 35/4 C(s) + 17/4 CH4(g)", "electronic energy, and free energy at 200, 300 and 400 °C with each gas at 1 bar, in eV": {"rev-vdW-DF2": [-5.58, -7.75, -8.15, -8.54], "r²SCAN+rVV10": [-5.75, -7.93, -8.33, -8.71], "optB88-vdW": [-5.77, -7.94, -8.34, -8.73], "RPBE": [-4.66, -6.84, -7.24, -7.62]}, "agreement": "The functionals agree on the sign at 300 °C, where they differ by up to 1.10 eV, or 14% of its mean size."}, "H2O2": {"reaction": "1/2 Ir(s) + H2O2(g) → 1/2 IrO2(s) + H2O(g)", "electronic energy, and free energy at 200, 300 and 400 °C with each gas at 1 bar, in eV": {"rev-vdW-DF2": [-2.42, -2.28, -2.25, -2.22], "r²SCAN+rVV10": [-2.63, -2.5, -2.47, -2.43], "optB88-vdW": [-2.54, -2.4, -2.37, -2.34], "RPBE": [-2.03, -1.9, -1.87, -1.83]}, "agreement": "The functionals agree on the sign at 300 °C, where they differ by up to 0.60 eV, or 27% of its mean size."}}, "decomposition_in_the_gas": {"method": "Single points in Gaussian bases in our DFT code, on PBE0-D3(BJ) structures, for the single steps that a search with the learned potential OrbMol-v2 found likeliest. Saddles have transition-state theory's rates, and bonds that break without one a ceiling, from rejoining at every collision. The rates are for 10 Pa of the vapour in 100 Pa of N2, and are forward ones alone, so less is lost where the products rejoin. Surfaces, chains and routes of several steps aren't counted, and can be far faster. Against 5 measured rates of silanes' and aluminium alkyls' eliminations at high pressure, the rates were off by a mean factor of 18.1 in ωB97M-V, 19.8 in PBE0-D3(BJ) and 86.0 in r²SCAN-D4. As free-energy barriers, in ωB97M-V, 8 differences between them of over 0.2 eV (0.68 on average) were 29% off, and 100% had the right sign. So ωB97M-V missed our pass mark (tenfold, with differences under 50% off and 85% right in sign). No transition metal's rate was checked, nor the slowing at low pressure. These rates aren't in the simulation.", "Ir(EtCp)(chd)": {"fastest_at_400_°C": "Ir(EtCp)(chd) → Ir(cyclo[C(CH2)CHCHCHCH])(chd) + CH3", "doubts": ["A cyclic diene can pass its hydrogens to the metal and on to another ligand, or lose them as H2, in several steps, which the total lacks."], "log10 of a ceiling on the calculated channels' forward rate per second at 200, 300 and 400 °C": {"ωB97M-V": [-18.8, -12.1, -7.4], "PBE0-D3(BJ)": [-17.1, -10.7, -6.2], "r²SCAN-D4": [-13.6, -7.8, -3.8], "ωB97M(2)": [-19.1, -12.3, -7.6], "CCSD(T)": [-18.1, -11.6, -7.0]}}, "H2O2": {"fastest_at_400_°C": "H2O2 → 2 OH", "doubts": ["The total lacks H2O2 → H2 + O2, which has no rate but may be faster."], "log10 of a ceiling on the calculated channels' forward rate per second at 200, 300 and 400 °C": {"ωB97M-V": [-11.9, -8.1, -5.5], "PBE0-D3(BJ)": [-11.1, -7.5, -4.9], "r²SCAN-D4": [-10.5, -7.0, -4.5], "ωB97M(2)": [-12.1, -8.3, -5.6], "CCSD(T)": [-11.5, -7.8, -5.2]}}}}, "simulated_growth": {"about": "Simulated every 25 °C. Growth is the metal's atoms a nm² in the last cycle, and counts from 0.15. It's unlimited, as in chemical vapour deposition, if it's over 30 or if a dose of the precursor by itself still deposits over a quarter as much after 200 to 1,900 s of it, on the shared steps, which lack any traps or routes that this cycle's add. That deposit may then still be changing, by tenfold or more. What one reactant deposits otherwise is named at about that share, and etching is a net loss of the metal. Such rates assume an endless supply of gas. Self-limited growth needn't be saturated, since the cycle may clear the residues that stop a reactant by itself. A window is where growth is self-limited, the metal's share of the deposit is within 9 at.% of the film's, the precursor doesn't go on depositing with its residues, and no foreign solid is named. One is named only if it's favoured at the end of every dose (in unlimited growth, of the precursor's), among the elements and the incomplete set of compounds, nearly all binary, that were calculated. The face also has to hold over one atom a nm² of each of its foreign elements, even if only in whole ligands, so a solid may be favoured within a window too. Of several, the one that gains most for each of its atoms is named, though another may be more stable. All four functionals put every checked deposition from a halide, a carbonyl or RuO4 too far uphill, by about half of its enthalpy's mean size, so a lack of growth, or etching, may be false even where they agree.", "doubt": "The precursor's carbon has no sink in the model's main runs, so any that stays shuts the face, and limits the growth by assumption. A lack of deposition by the precursor alone, or a window's upper end, is therefore no sign that it's stable. In the other limit, if its carbon can also become graphite with no barrier, which may be too easy, the precursor alone first goes on depositing at 350 °C in rev-vdW-DF2. Only bare C atoms and chains become graphite, so any other fragments can jam the face, and delay that by over 100 K. IrO2 or IrO3 leaves as fast as its vapour pressure in the model allows at 325 to 600 and 650 °C in rev-vdW-DF2; 500 to 650 °C in r²SCAN+rVV10; 325 to 650 °C in optB88-vdW. That rate is an upper bound, and the pressure can be several powers of ten off, so any etching, onset or end of growth there is unsure. Up to 400 °C the film is etched as IrO3 in only some functionals (375 to 400 °C in rev-vdW-DF2; 100 to 400 °C in RPBE), so that may be their error. At 100 °C that gas's vapour pressure is about 1e-16 Pa in rev-vdW-DF2, 1e-25 Pa in r²SCAN+rVV10, 1e-17 Pa in optB88-vdW and 1e3 Pa in RPBE. Whether rev-vdW-DF2 has a window rests on which adsorbates are assumed to crowd each other.", "rev-vdW-DF2": {"outcomes": {"50 to 125 °C": "no growth of Ir, with solid C favoured", "150 to 250 °C": "no growth of Ir, with solid IrO2 favoured", "275 to 350 °C": "self-limited growth", "375 to 650 °C": "etching"}, "°C": [100, 150, 200, 250, 300, 350, 400], "Ir in a cycle": [0, 0, 0, 0, 1.3, 0.99, -5.2], "Ir from the precursor alone, with no sink for its carbon": [0, 0, 0, 0, 0, 0, 0], "Ir from the precursor alone, if its residues can form solids, and its carbon graphite, with no barrier": [0, 0, 0, 0, 0, 0.45, 3.6], "C left in broken ligands by its first dose": [16, 17, 17, 16, 17, 17, 17], "at_250_°C_where_the_cycles_give_no_growth": {"left_on_each_nm2": {"O*": 11, "CCHCHC*": 1.9, "CCHCHC(C)CHC*": 1.4}}}, "r²SCAN+rVV10": {"outcomes": {"50 °C": "no growth of Ir, with solid IrO2 favoured", "75 to 150 °C": "no growth of Ir, with solid C favoured", "175 to 275 °C": "no growth of Ir, with solid IrO2 favoured", "300 to 550 °C": "self-limited growth", "575 to 650 °C": "etching"}, "°C": [100, 150, 200, 250, 300, 350, 400], "Ir in a cycle": [0, 0, 0, 0, 0.39, 1.5, 1.6], "Ir from the precursor alone, with no sink for its carbon": [0, 0, 0, 0, 0, 0, 0], "Ir from the precursor alone, if its residues can form solids, and its carbon graphite, with no barrier": [0, 0, 0, 0, 0, 0, 2.2], "C left in broken ligands by its first dose": [17, 17, 18, 17, 17, 18, 18], "at_275_°C_where_the_cycles_give_no_growth": {"left_on_each_nm2": {"O*": 12, "CCHCHC*": 4.0, "IrO(chd)*": 0.078}, "most_limiting_step": "CCHCHC* → CHCHC* + C*, in the dose and purge of H2O2. Its barrier on the bare face is 1.69 eV. Made ten times faster both ways, it raises the growth a few cycles later from 0.084 to 0.59, the most of 45 tried that pile up no residue. Over the last 20 of 200 more cycles the mean growth is 0.59 with that haste, and 0.084 without."}}, "optB88-vdW": {"outcomes": {"50 °C": "no growth of Ir, with solid IrO2 favoured", "75 °C": "no growth of Ir, with solid C favoured", "100 to 275 °C": "no growth of Ir, with solid IrO2 favoured", "300 to 375 °C": "self-limited growth", "400 °C": "no growth of Ir", "425 to 650 °C": "etching"}, "°C": [100, 150, 200, 250, 300, 350, 400], "Ir in a cycle": [0, 0, 0, 0, 1.2, 1.8, -0.05], "Ir from the precursor alone, with no sink for its carbon": [0.018, 0, 0, 0, 0, 0, 0], "Ir from the precursor alone, if its residues can form solids, and its carbon graphite, with no barrier": [0.018, 0, 0, 0, 0, 0.87, 4.6], "earlier_cycles_that_did_grow_where_the_last_doesn't,_if_ten_or_more": {"275 °C": 24}, "C left in broken ligands by its first dose": [10, 15, 17, 17, 18, 18, 18], "at_275_°C_where_the_cycles_give_no_growth": {"left_on_each_nm2": {"O*": 9.3, "CCHCHC*": 3.8, "CCHCHC(C)CHC*": 0.18, "IrO3*": 0.077}, "most_limiting_step": "CCHCHC* → CHCHC* + C*, in the dose and purge of H2O2. Its barrier on the bare face is 1.65 eV. Made ten times faster both ways, it raises the growth a few cycles later from 0.15 to 0.69, the most of 39 tried that pile up no residue. Over the last 20 of 200 more cycles the mean growth is 0.69 with that haste, and 0.15 without."}}, "RPBE": {"outcomes": {"50 to 75 °C": "no growth of Ir", "100 to 650 °C": "etching"}, "°C": [100, 150, 200, 250, 300, 350, 400], "Ir in a cycle": [-0.36, -2.2, -8.8, -26, -62, -120, -220], "Ir from the precursor alone, with no sink for its carbon": [0, 0, 0, 0, 0, 0, 0], "Ir from the precursor alone, if its residues can form solids, and its carbon graphite, with no barrier": [0, 0, 0, 0, 0, 0, 0], "C left in broken ligands by its first dose": [0, 0, 0, 0, 0, 0, 0], "at_75_°C_where_the_cycles_give_no_growth": {"left_on_each_nm2": {"O*": 7.4, "IrO2*": 0.25}}}, "rev-vdW-DF2, if every adsorbate crowds every other": {"50 °C": "no growth of Ir, with solid IrO2 favoured", "75 to 300 °C": "no growth of Ir, with solid C favoured", "325 to 500 °C": "etching, with solid C favoured", "525 to 650 °C": "etching"}}, "one_simulated_cycle": {"about": "Cycle 3 of rev-vdW-DF2's simulation at 325 °C, on each nm². Only the largest amounts are given.", "doses": [{"dose": "Ir(EtCp)(chd)", "gases_given_off_less_taken_up": {"H2O(g)": 4.5, "H2(g)": 3.4, "Ir(EtCp)(chd)(g)": -1.5, "CO2(g)": 0.97, "C6H6(g)": 0.25, "CO(g)": 0.014}, "left_after_its_purge": {"O*": 2.2, "CCHCHC(C)CHC*": 1.4, "CCHCHCHC*": 1.2, "C*": 0.28, "CCHCHC*": 0.14}}, {"dose": "H2O2", "gases_given_off_less_taken_up": {"H2O(g)": 72, "H2O2(g)": -68, "CO2(g)": 17, "O2(g)": 12, "IrO3(g)": 0.12, "H2(g)": 0.02}, "left_after_its_purge": {"O*": 8.7}}]}, "simulated_window_up_to_400_°C": {"rev-vdW-DF2": "275 to 350 °C", "r²SCAN+rVV10": "300 to 400 °C", "optB88-vdW": "300 to 375 °C", "RPBE": "none", "agreement": "The functionals disagree on whether there is one.", "rev-vdW-DF2, if every adsorbate crowds every other": "none", "rev-vdW-DF2, if the steps whose tops weren't found have no barrier": "275 to 350 °C", "what the precursor's own deposition leaves of each window if its carbon can also become graphite with no barrier": {"rev-vdW-DF2": "275 to 325 °C", "r²SCAN+rVV10": "300 to 375 °C", "optB88-vdW": "300 to 325 °C"}, "caveat": "Within rev-vdW-DF2's window, a long dose of the precursor by itself favours solid C. It might go on decomposing on that solid, which the model can't show, so a real window may end far lower.", "solids_within_a_cycle": "At 325 °C rev-vdW-DF2 favours solid C after Ir(EtCp)(chd), by 0.67 eV an atom; and IrO2 after H2O2, by 0.42 eV an atom. The model keeps such atoms on top, for another dose to remove, so a real film may be less pure, or that solid."}}